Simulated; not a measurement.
{"formula": "La5Mg4Cu", "space_group": "P4/mmm", "property": "relaxed structure and formation energy", "method": {"name": "r²SCAN", "program": "dft", "known_error": "On alloys and other crystals with few anions or none in our tests, it missed measured formation enthalpies by 0.05 eV per atom and volumes by 1.5% on average. Its competing phases and elements may have used any of our builds. Put on one zero, their energies agreed within 0.13 meV per atom in nine of ten, but about one magnetic run in fifty ended in another state."}, "notes": ["A learned potential took the relaxation's first steps, and DFT finished it. No distortion of lower symmetry was looked for, except any that an order of spins or orbitals brings, so the crystal may be unstable against one.", "The hull is built from a list of measured and predicted phases of these elements, in the same method. Most of those were relaxed by a learned potential and then loosely by DFT, which in a few left the potential's cell as it was.", "In our tests the cohesive energies of 22 transition metals missed by 0.4 eV per atom on average, and a compound carries its elements' errors in proportion.", "The states at the Fermi level are averaged over about 0.1 eV.", "A label such as La1 counts that element's sites, in the structure's order.", "The formation energy is relative to double hcp La, hcp Mg and fcc Cu.", "Our list of phases has no other structure of this formula, so none was compared."], "caution": "Some of these results are doubtful; see the notes after them.", "structure": {"cell": {"a": 3.867, "c": 20.04}, "sites": [["La", "1a", 0, 0, 0], ["La", "2g", 0, 0, 0.2057], ["La", "2g", 0, 0, 0.419], ["Mg", "2h", 0.5, 0.5, 0.1029], ["Mg", "2h", 0.5, 0.5, 0.3099], ["Cu", "1d", 0.5, 0.5, 0.5]], "relaxed_in": "r²SCAN", "before_relaxation": {"source": "a calculated one from the Alexandria database", "space_group": "P4/mmm", "cell": {"a": 3.886, "c": 19.63}, "sites": [["La", "1a", 0, 0, 0], ["La", "2g", 0, 0, 0.2062], ["La", "2g", 0, 0, 0.4155], ["Mg", "2h", 0.5, 0.5, 0.1036], ["Mg", "2h", 0.5, 0.5, 0.3085], ["Cu", "1d", 0.5, 0.5, 0.5]]}}, "values": {"formation_energy_eV_per_atom": -0.112, "energy_above_hull_meV_per_atom": 20, "cohesive_energy_eV_per_atom": 3.15, "band_gap_eV": 0.0, "states_at_fermi_level_per_eV_per_atom": 0.92, "unenhanced_sommerfeld_coefficient_mJ_per_K2_per_mol_of_atoms": 2.16, "density_g_per_cm3": 4.74, "volume_Å3_per_atom": 29.97, "magnetic_order": "ferrimagnetic", "kind_of_order_is_decided_in_this_method": false, "net_moment_μB_per_formula_unit": 0.35, "dimensions_of_bonding": 3, "is_polar": false, "nearest_neighbours_Å": {"La–Cu": 3.18, "La–Mg": 3.42}, "neighbours": {"La1": "8 Mg at 3.43 Å and 4 La at 3.87 Å", "La2": "8 Mg (4 at 3.42 and 4 at 3.44 Å) and 4 La at 3.87 Å", "La3": "4 Cu at 3.18 Å, 5 La (1 at 3.25 and 4 at 3.87 Å) and 4 Mg at 3.50 Å", "Mg1": "8 La (4 at 3.42 and 4 at 3.43 Å)", "Mg2": "8 La (4 at 3.44 and 4 at 3.50 Å)", "Cu": "8 La at 3.18 Å [cube]"}, "shortest_distances_of_other_pairs_Å": {"Mg–Cu": 3.81, "Mg–Mg": 3.87, "Cu–Cu": 3.87}, "lowest_mixture_of_other_formulas": [{"formula": "LaMg", "space_group": "Pm-3m", "share_of_atoms": 0.667, "formation_energy_eV_per_atom": -0.125, "structure_is_from": "the Materials Project"}, {"formula": "La2MgCu2", "space_group": "P4/mbm", "share_of_atoms": 0.25, "formation_energy_eV_per_atom": -0.175, "structure_is_from": "the Materials Project"}, {"formula": "La4Mg", "space_group": "I4/mmm", "share_of_atoms": 0.083, "formation_energy_eV_per_atom": -0.065, "structure_is_from": "the Materials Project"}], "energy_above_that_mixture_meV_per_atom": 20}, "notes_on_the_results": {"notes": ["The relaxed crystal is itself among the listed phases, one from Alexandria.", "The magnetic order is undecided, since the lowest states are too close to rank with confidence. DFT often gives a metal weak moments that the real one lacks, so this one's may not be real."]}, "run_times": {"relaxation_and_ground_state": ["The learned potential PET-MAD, first guess at the structure, which DFT may not use (10 atoms): 12 s on 4 vCPUs (AMD EPYC).", "r²SCAN single point, 7 runs (10 atoms): from 13 s (128 k-points, light settings) to 2.0 min (128 k-points, spin-polarised, light settings) on 4 vCPUs (AMD EPYC), summing to 4.3 min.", "r²SCAN single point, 5 runs (spin-polarised): from 17 s to 64 s (both of those: 20 atoms, 64 k-points, light settings) on 16 vCPUs (AMD EPYC), summing to 3.5 min.", "r²SCAN relaxation (10 atoms, 128 k-points, spin-polarised, 5 steps): 23 s on 16 vCPUs (AMD EPYC).", "r²SCAN single point with band energies (10 atoms, 324 k-points, bands at 96 k-points, spin-polarised): 30 s on 16 vCPUs (AMD EPYC).", "Together these used 88 vCPU-minutes."]}}